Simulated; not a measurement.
{"formula": "Bi2GeO5", "space_group": "Cm", "property": "relaxed structure and formation energy", "method": {"name": "r²SCAN", "program": "dft", "known_error": "On oxides and halides in our tests, it missed measured formation enthalpies by 0.07 eV per atom and volumes by 1% on average. Its competing phases and elements may have used any of our builds. Put on one zero, their energies agreed within 0.13 meV per atom in nine of ten, but about one magnetic run in fifty ended in another state."}, "notes": ["The values with spin–orbit coupling rest on a further run, with no atom moved. All the others leave it out. In our tests on four compounds of Pb, formation energies lay 0.12 eV per atom below measured enthalpies on average without the coupling, and 0.03 below with it.", "The hull is built from a list of measured and predicted phases of these elements, in the same method. Most of those were relaxed by a learned potential and then loosely by DFT, which in a few left the potential's cell as it was.", "Without spin–orbit coupling, which lowers free atoms of Tl, Pb, Bi and Po, the cohesive energy is too high.", "A label such as O1 counts that element's sites, in the structure's order.", "The formation energy is relative to rhombohedral Bi, diamond Ge and O₂ molecules.", "With spin–orbit coupling a gap in r²SCAN is usually too narrow, so it needn't be nearer the real one than the gap without."], "structure": {"cell": {"a": 7.539, "b": 8.147, "c": 5.646, "beta": 131.39}, "sites": [["Bi", "4b", 0, 0.229, 0], ["Ge", "2a", 0.0919, 0, 0.614], ["O", "2a", 0.4076, 0, 0.8607], ["O", "2a", 0.9104, 0, 0.7181], ["O", "2a", 0.9328, 0, 0.2095], ["O", "4b", 0.1249, 0.233, 0.7007]], "relaxed_in": "r²SCAN", "before_relaxation": {"source": "a calculated one from the Alexandria database", "space_group": "Cm", "cell": {"a": 7.656, "b": 8.295, "c": 5.704, "beta": 130.39}, "sites": [["Bi", "4b", 0, 0.2279, 0], ["Ge", "2a", 0.1033, 0, 0.627], ["O", "2a", 0.4142, 0, 0.8809], ["O", "2a", 0.9149, 0, 0.7212], ["O", "2a", 0.9554, 0, 0.2284], ["O", "4b", 0.1301, 0.233, 0.7076]]}}, "values": {"formation_energy_eV_per_atom": -1.423, "energy_above_hull_meV_per_atom": 117, "cohesive_energy_eV_per_atom": 4.25, "band_gap_eV": 2.41, "gap_is_direct": false, "least_direct_gap_eV": 2.76, "density_g_per_cm3": 7.28, "volume_Å3_per_atom": 16.26, "magnetic_order": "none", "formation_energy_with_spin_orbit_eV_per_atom": -1.312, "band_gap_with_spin_orbit_eV": 2.05, "least_direct_gap_with_spin_orbit_eV": 2.3, "dimensions_of_bonding": 3, "is_polar": true, "nearest_neighbours_Å": {"Ge–O": 1.74, "Bi–O": 2.15}, "neighbours": {"Bi": "5 O at 2.15 to 2.43 Å", "Ge": "5 O at 1.74 to 1.93 Å", "O1": "1 Ge at 1.79 Å and 2 Bi at 2.29 Å", "O2": "1 Ge at 1.81 Å and 2 Bi at 2.25 Å", "O3": "1 Ge at 1.74 Å and 2 Bi at 2.43 Å", "O4": "1 Ge at 1.93 Å and 2 Bi at 2.15 and 2.42 Å"}, "shortest_distances_of_other_pairs_Å": {"Bi–Ge": 3.2, "Bi–Bi": 3.73}, "lowest_mixture_of_other_formulas": [{"formula": "Bi4Ge3O12", "space_group": "I-43d", "share_of_atoms": 0.742, "formation_energy_eV_per_atom": -1.602, "structure_is_from": "the Materials Project"}, {"formula": "Bi12GeO20", "space_group": "I23", "share_of_atoms": 0.258, "formation_energy_eV_per_atom": -1.363, "structure_is_from": "the Materials Project"}], "energy_above_that_mixture_meV_per_atom": 117}, "measured": ["Measured on Bi2GeO5 (orthorhombic, Cmc21): optical gap 3.35 eV (powder, nanostructure, from absorption edge near 370 nm, nanosheet microflowers, UV-vis diffuse reflectance).", "Measured on GeBi2O5 (Cmc21): volume 14.46 Å³/atom (diffraction)."], "notes_on_the_results": {"notes": ["DFT reaches this structure both by itself and after a learned potential has taken the relaxation's first steps. No distortion of lower symmetry was looked for, except any that an order of spins or orbitals brings, so the crystal may be unstable against one.", "Through its 5 O, Bi shares edges with 1 Bi and 2 Ge, and corners with 3 Bi (Bi–O–Bi 112 to 149°) and 1 Ge. Through its 5 O, Ge shares edges with 4 Bi, and corners with 2 Bi.", "Another structure of this formula, one from the Materials Project in space group Cmc2_1, lies 109 meV per atom below the crystal. That structure has a formation energy of −1.532 eV per atom and 14.7 Å³ per atom, and is listed with 16 atoms in its primitive cell. On its own mesh of k-points, that structure's gap is 3.0 eV in r²SCAN. The Materials Project or the COD lists a sample in that space group.", "No moments survive from a start with parallel spins.", "The band gap is indirect, from the zone-boundary point k = (0, 1, 0) to the zone-boundary point k = (0, 0, 0.5). The least direct gap lies at the zone-boundary point k = (0, 0, 0.5). Here k is in the reciprocal axes of the conventional cell.", "Without spin–orbit coupling, a wide gap in r²SCAN of an oxide of Bi is typically within about 10% of the measured edge of absorption."]}, "run_times": {"relaxation_and_ground_state": ["The learned potential PET-MAD, first guess at the structure, which DFT may not use (8 atoms): 13 s on 4 vCPUs (Intel Xeon).", "r²SCAN single point, 4 runs (8 atoms): from 10 s (48 k-points) to 22 s (300 k-points) on 4 vCPUs (AMD EPYC), summing to 62 s.", "r²SCAN relaxation, 3 runs (8 atoms): from 9 s (4×4×4 k-mesh, 2 steps) to 27 s (4×4×4 k-mesh, 11 steps) on 4 vCPUs (AMD EPYC), summing to 49 s.", "r²SCAN single point with band energies, 3 runs (8 atoms, 4×4×4 k-mesh): from 9 s (bands at 10 k-points) to 24 s (bands at 163 k-points) on 4 vCPUs (AMD EPYC), summing to 43 s.", "r²SCAN+SOC single point with band energies (8 atoms, 48 k-points, bands at 12 k-points): 20 s on 4 vCPUs (AMD EPYC).", "r²SCAN+SOC single point with band energies (8 atoms, 48 k-points, with a search for the band edges over many further k-points): 12 s on 16 vCPUs (AMD EPYC).", "Together these used 16 vCPU-minutes."]}}